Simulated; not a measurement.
{"formula": "PtSi", "space_group": "Pnma", "property": "a structure, formation energy and energy above competing phases from up to four learned potentials", "method": {"name": "a look by learned potentials, starting from the crystal as relaxed in r²SCAN", "program": "UPET 0.3.1; MACE 0.3.16; ASE 3.30", "run_in": "the learned potential PET-MAD", "as_run": ["Learned potentials relaxed the crystal again, with its symmetry kept, so the structure and all values here come from their relaxations and not from DFT's. They give no moments and no gap. This is PET-MAD's structure."], "in_general": "Up to four learned potentials, and not DFT, relax the crystal, its elements and its likeliest competing phases: PET-MAD 1.6 and PET-OMATPES, which learned r²SCAN, and PET-OMat and MACE-MPA-0, which learned PBE. The first that suits it gives the values. None has dispersion or tells magnetic orders apart. For nine in ten dense, nonmagnetic crystals, volume was within 1% of r²SCAN's, and energy above competing phases within 25 meV per atom. ASE relaxes each structure, and our own scripts compare their energies. A gas is taken as a solid, with a fixed correction to r²SCAN's gas in the potentials that learned that functional."}, "notes": ["potential | learned from | space group | volume (Å³ per atom) | formation energy (eV per atom) | height above the lowest mixture (meV per atom)", "Fixed settings of the potentials' relaxations of a crystal and its competing phases, unless a run says otherwise: BFGS moves the atoms and the cell together, in steps of up to 0.15 Å, until the forces are under 0.003 eV/Å or ten energies in a row lie within 0.04 meV per atom. It stops after 300 steps, or fewer in a cell of over 20 atoms, and has then settled only if its energy moved by under 2 meV per atom in the last fifth of those steps."], "values": {"volume_in_a_learned_potential_at_its_own_relaxed_structure_in_Å³_per_atom": 15.16, "formation_energy_in_a_learned_potential_at_its_own_relaxed_structures_in_eV_per_atom": -0.694, "energy_above_competing_phases_in_a_learned_potential_at_its_own_relaxed_structures_in_meV_per_atom": -43}, "structure": {"cell": {"a": 5.616, "b": 3.61, "c": 5.95}, "sites": [["Pt", "4c", 0.0069, 0.25, 0.1938], ["Si", "4c", 0.3223, 0.25, 0.9176]], "relaxed_in": "r²SCAN", "starting_structure": "a measured one from the Crystallography Open Database"}, "notes_on_the_results": {"notes": ["Learned potentials relaxed the crystal again, with its symmetry kept, so the structure and all values here come from their relaxations and not from DFT's. They give no moments and no gap. This is PET-MAD's structure.", "Relaxed PtSi: space group Pnma, 8 atoms in the primitive cell, 15.16 Å³ per atom, 12.22 g/cm³", "{\"group\": \"Pnma\", \"cell\": {\"a\": 5.721, \"b\": 3.561, \"c\": 5.952}, \"sites\": [[\"Pt\", \"4c\", 0.0071, 0.25, 0.193], [\"Si\", \"4c\", 0.3244, 0.25, 0.9215]]}", "Neighbours: Pt has 6 Si at 2.43 to 2.69 Å and 4 Pt (2 at 2.91 and 2 at 2.94 Å). Si has 6 Pt at 2.43 to 2.69 Å and 2 Si at 2.84 Å.", "PET-MAD | r²SCAN | Pnma | 15.16 | −0.694 | −43", "PET-OMATPES | r²SCAN | Pnma | 15.07 | −0.701 | −39", "PET-OMat | PBE | Pnma | 15.31 | −0.666 | −35", "MACE-MPA-0 | PBE | Pnma | 15.18 | −0.691 | −57", "Each potential's energies are on its own scale. It relaxed the elements too, and the listed phases that were likeliest to compete: 5 compounds of other formulas. In PET-MAD the energy above these competing phases is −43 meV per atom, which is the height above the mixture.", "In PET-MAD, PET-OMATPES and MACE-MPA-0, the lowest mixture is 69% Pt₆Si₅ (from the Materials Project, space group P2_1/m) and 31% Pt₂Si₃ (structure by analogy, space group Pnma), by atoms. In PET-OMat, it is 69% Pt₆Si₅ (from the Materials Project, space group P2_1/m) and 31% Pt₂Si₃ (from the Materials Project, space group P6_3/mmc), by atoms.", "Relaxing the crystal took 17 steps in PET-MAD, 15 steps in PET-OMATPES (from PET-MAD's result), 12 steps in PET-OMat and 16 steps in MACE-MPA-0."]}, "run_times": {"this_calculation": ["The learned potentials MACE-MPA-0, PET-MAD, PET-OMat and PET-OMATPES, relaxation in each, 10 runs: from 21 s (8 atoms) to 38 s (22 atoms) on 4 vCPUs (AMD EPYC), summing to 4.6 min."]}}